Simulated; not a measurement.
{"series": "The ions of MoCp(allyl)(CO)ₙ, in the gas", "what_changes": "the number of CO ligands, n", "about": "These values are gathered from the members' own records, and the series may have further members that aren't given here. A pair of members is compared in the methods that have both. The methods disagree on it if two put it in opposite orders, each by more than any stated margin, and it's otherwise too close to tell if one is within that margin. Signs are counted likewise. A percentage is null where the mean size is within the margin. Agreement between methods doesn't show that they're right.", "quantities": [{"quantity": "the vertical ionisation energy, in eV", "methods_and_checks": ["Single points in PySCF, in a triple-zeta basis with diffuse functions (quadruple zeta for CCSD(T)), on ωB97X-D3(BJ) structures, with a shared spin–orbit shift and, unless the value is vertical, zero-point energy. A member may never have been made. The check that follows covers only the members that are marked as within it. On 24 measured vertical ionisation energies of transition metals' compounds (d⁰ and d¹⁰ halides and oxides, metallocenes and two carbonyls), ωB97M-V is off by a mean of 0.22 eV (2.3%), which passes the limit of 5% that was set beforehand, as do its trends."], "members": [{"member": "MoCp(allyl)", "note": "The methods disagree on the spin of MoCp(allyl): the singlet is lower in B2GP-PLYP-D3(BJ), by up to 0.10 eV. The relaxed MoCp(allyl) is taken as the triplet in every method.", "ωB97M-V": 6.55, "PBE0-D3(BJ)": 6.51, "r²SCAN-D4": 6.44, "B2GP-PLYP-D3(BJ)": 6.43}, {"member": "MoCp(allyl)(CO)", "note": "The triplet of MoCp(allyl)(CO) lies too close to its singlet to be sure of its spin.", "ωB97M-V": 6.86, "PBE0-D3(BJ)": 6.84, "r²SCAN-D4": 6.85, "B2GP-PLYP-D3(BJ)": 6.97}, {"member": "MoCp(allyl)(CO)2", "ωB97M-V": 7.06, "PBE0-D3(BJ)": 7.1, "r²SCAN-D4": 7.12, "B2GP-PLYP-D3(BJ)": 7.23}], "agreement": {"margin": 0.05, "all methods": {"on_each_member's_sign": {"agree": 3, "disagree": 0}, "on_each_pair's_order": {"agree": 3, "disagree": 0}}, "PBE0-D3(BJ) against ωB97M-V": {"on_each_member's_sign": {"agree": 3, "disagree": 0}, "on_each_pair's_order": {"agree": 3, "disagree": 0}, "mean_difference": -0.00667, "mean_absolute_difference_as_percent_of_the_mean_size": 0.5, "mean_absolute_difference_in_changes_between_members_as_percent_of_their_mean_size": 15.7}, "r²SCAN-D4 against ωB97M-V": {"on_each_member's_sign": {"agree": 3, "disagree": 0}, "on_each_pair's_order": {"agree": 3, "disagree": 0}, "mean_difference": -0.02, "mean_absolute_difference_as_percent_of_the_mean_size": 0.9, "mean_absolute_difference_in_changes_between_members_as_percent_of_their_mean_size": 33.3}, "B2GP-PLYP-D3(BJ) against ωB97M-V": {"on_each_member's_sign": {"agree": 3, "disagree": 0}, "on_each_pair's_order": {"agree": 3, "disagree": 0}, "mean_difference": 0.0533, "mean_absolute_difference_as_percent_of_the_mean_size": 2.0, "mean_absolute_difference_in_changes_between_members_as_percent_of_their_mean_size": 56.9}}}, {"quantity": "the adiabatic ionisation energy, in eV", "methods_and_checks": ["Single points in PySCF, in a triple-zeta basis with diffuse functions (quadruple zeta for CCSD(T)), on ωB97X-D3(BJ) structures, with a shared spin–orbit shift and, unless the value is vertical, zero-point energy. A member may never have been made. Each ion has the lowest form that any start reached. Other isomers weren't searched for, and may lie lower. The check that follows covers only the members that are marked as within it. On 23 measured adiabatic ionisation energies of transition metals' compounds (small oxides, carbonyls, Cp compounds and three monofluorides), ωB97M-V is off by a mean of 0.22 eV (2.9%), which passes the limit of 5% that was set beforehand, as do its trends."], "members": [{"member": "MoCp(allyl)", "note": "The methods disagree on the spin of MoCp(allyl): the singlet is lower in B2GP-PLYP-D3(BJ), by up to 0.10 eV. The relaxed MoCp(allyl) is taken as the triplet in every method. The methods disagree on the spin of MoCp(allyl)⁺: the doublet is lower in B2GP-PLYP-D3(BJ), by up to 0.11 eV. The relaxed MoCp(allyl)⁺ is taken as the quartet in every method.", "ωB97M-V": 6.04, "PBE0-D3(BJ)": 5.94, "r²SCAN-D4": 5.91, "B2GP-PLYP-D3(BJ)": 6.06}, {"member": "MoCp(allyl)(CO)", "note": "The triplet of MoCp(allyl)(CO) lies too close to its singlet to be sure of its spin.", "ωB97M-V": 6.22, "PBE0-D3(BJ)": 6.23, "r²SCAN-D4": 6.27, "B2GP-PLYP-D3(BJ)": 6.36}, {"member": "MoCp(allyl)(CO)2", "ωB97M-V": 6.66, "PBE0-D3(BJ)": 6.81, "r²SCAN-D4": 6.87, "B2GP-PLYP-D3(BJ)": 6.94}], "agreement": {"margin": 0.05, "all methods": {"on_each_member's_sign": {"agree": 3, "disagree": 0}, "on_each_pair's_order": {"agree": 3, "disagree": 0}}, "PBE0-D3(BJ) against ωB97M-V": {"on_each_member's_sign": {"agree": 3, "disagree": 0}, "on_each_pair's_order": {"agree": 3, "disagree": 0}, "mean_difference": 0.02, "mean_absolute_difference_as_percent_of_the_mean_size": 1.4, "mean_absolute_difference_in_changes_between_members_as_percent_of_their_mean_size": 40.3}, "r²SCAN-D4 against ωB97M-V": {"on_each_member's_sign": {"agree": 3, "disagree": 0}, "on_each_pair's_order": {"agree": 3, "disagree": 0}, "mean_difference": 0.0433, "mean_absolute_difference_as_percent_of_the_mean_size": 2.1, "mean_absolute_difference_in_changes_between_members_as_percent_of_their_mean_size": 54.8}, "B2GP-PLYP-D3(BJ) against ωB97M-V": {"on_each_member's_sign": {"agree": 3, "disagree": 0}, "on_each_pair's_order": {"agree": 3, "disagree": 0}, "mean_difference": 0.147, "mean_absolute_difference_as_percent_of_the_mean_size": 2.3, "mean_absolute_difference_in_changes_between_members_as_percent_of_their_mean_size": 41.9}}}, {"quantity": "the adiabatic electron affinity, in eV", "methods_and_checks": ["Single points in PySCF, in a triple-zeta basis with diffuse functions (quadruple zeta for CCSD(T)), on ωB97X-D3(BJ) structures, with a shared spin–orbit shift and, unless the value is vertical, zero-point energy. A member may never have been made. Each ion has the lowest form that any start reached. Other isomers weren't searched for, and may lie lower. The check that follows covers only the members that are marked as within it. On 36 measured adiabatic electron affinities of transition metals' compounds (mostly oxides and carbonyls, with only two halides), ωB97M-V is off by a mean of 0.20 eV (9.8%), which passes the limit of 12% that was set beforehand, as do its trends."], "members": [{"member": "MoCp(allyl)", "note": "The methods disagree on the spin of MoCp(allyl): the singlet is lower in B2GP-PLYP-D3(BJ), by up to 0.10 eV. The relaxed MoCp(allyl) is taken as the triplet in every method. The quartet of MoCp(allyl)⁻ lies too close to its doublet to be sure of its spin.", "ωB97M-V": 0.68, "PBE0-D3(BJ)": 0.73, "r²SCAN-D4": 0.84, "B2GP-PLYP-D3(BJ)": 0.95}, {"member": "MoCp(allyl)(CO)", "note": "The triplet of MoCp(allyl)(CO) lies too close to its singlet to be sure of its spin.", "ωB97M-V": 1.24, "PBE0-D3(BJ)": 1.31, "r²SCAN-D4": 1.4, "B2GP-PLYP-D3(BJ)": 1.34}, {"member": "MoCp(allyl)(CO)2", "note": "MoCp(allyl)(CO)2⁻ has 1 stretched or broken Mo–C bond (3.88 Å). So this value isn't comparable with an intact ion's.", "ωB97M-V": 0.25, "PBE0-D3(BJ)": 0.27, "r²SCAN-D4": 0.42, "B2GP-PLYP-D3(BJ)": 0.2}], "agreement": {"margin": 0.05, "all methods": {"on_each_member's_sign": {"agree": 3, "disagree": 0}, "on_each_pair's_order": {"agree": 3, "disagree": 0}}, "PBE0-D3(BJ) against ωB97M-V": {"on_each_member's_sign": {"agree": 3, "disagree": 0}, "on_each_pair's_order": {"agree": 3, "disagree": 0}, "mean_difference": 0.0467, "mean_absolute_difference_as_percent_of_the_mean_size": 6.5, "mean_absolute_difference_in_changes_between_members_as_percent_of_their_mean_size": 5.1}, "r²SCAN-D4 against ωB97M-V": {"on_each_member's_sign": {"agree": 3, "disagree": 0}, "on_each_pair's_order": {"agree": 3, "disagree": 0}, "mean_difference": 0.163, "mean_absolute_difference_as_percent_of_the_mean_size": 22.6, "mean_absolute_difference_in_changes_between_members_as_percent_of_their_mean_size": 1.0}, "B2GP-PLYP-D3(BJ) against ωB97M-V": {"on_each_member's_sign": {"agree": 3, "disagree": 0}, "on_each_pair's_order": {"agree": 3, "disagree": 0}, "mean_difference": 0.107, "mean_absolute_difference_as_percent_of_the_mean_size": 19.4, "mean_absolute_difference_in_changes_between_members_as_percent_of_their_mean_size": 32.3}}}, {"quantity": "the peak of the total cross section for ionisation by electrons, in Å²", "methods_and_checks": ["The binary-encounter-Bethe (BEB) model, on PySCF's Hartree–Fock orbitals with its threshold moved to DFT's ionisation energy, or on G₀W₀'s levels from ωB97X-D3(BJ). Both have core potentials beyond Ne. On 1 measured peak cross section of a transition metal's compound, BEB on Hartree–Fock's levels is off by 0.30 Å² (2.0%), but that is too few to judge."], "members": [{"member": "MoCp(allyl)", "note": "The methods disagree on the spin of MoCp(allyl): the singlet is lower in B2GP-PLYP-D3(BJ), by up to 0.10 eV. The relaxed MoCp(allyl) is taken as the triplet in every method.", "BEB on Hartree–Fock's levels": 24.3, "BEB on G₀W₀'s levels": 28.3}, {"member": "MoCp(allyl)(CO)", "note": "The triplet of MoCp(allyl)(CO) lies too close to its singlet to be sure of its spin.", "BEB on Hartree–Fock's levels": 26.6, "BEB on G₀W₀'s levels": 30.7}, {"member": "MoCp(allyl)(CO)2", "BEB on Hartree–Fock's levels": 28.1, "BEB on G₀W₀'s levels": 32.6}], "agreement": {"BEB on G₀W₀'s levels against BEB on Hartree–Fock's levels": {"on_each_member's_sign": {"agree": 3, "disagree": 0}, "on_each_pair's_order": {"agree": 3, "disagree": 0}, "mean_difference": 4.2, "mean_absolute_difference_as_percent_of_the_mean_size": 15.9, "mean_absolute_difference_in_changes_between_members_as_percent_of_their_mean_size": 13.2}}}, {"quantity": "the mean static electronic polarisability, in Å³", "methods_and_checks": ["ωB97M-V without its VV10 term, in PySCF, with all electrons in x2c-TZVPPall and diffuse functions. The polarisability is the electronic part alone, from the dipole in small static fields. The check that follows covers only the members that are marked as within it. On 16 measured polarisabilities (of hydrides, halides, three metallocenes and OsO4), ωB97M-V is off by a mean of 0.31 Å³ (3.6%), which passes the limit of 6% that was set beforehand, as do its trends."], "members": [{"member": "MoCp(allyl)", "note": "The methods disagree on the spin of MoCp(allyl): the singlet is lower in B2GP-PLYP-D3(BJ), by up to 0.10 eV. The relaxed MoCp(allyl) is taken as the triplet in every method.", "ωB97M-V": 19.1}, {"member": "MoCp(allyl)(CO)", "note": "The triplet of MoCp(allyl)(CO) lies too close to its singlet to be sure of its spin.", "ωB97M-V": 21.1}, {"member": "MoCp(allyl)(CO)2", "ωB97M-V": 22.7}]}]}